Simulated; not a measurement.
{"formula": "ZnSe2O5", "space_group": "Pbcn", "property": "point defect", "of": {"defect": "O vacancy", "site": ["O", "8d", 0.1951, 0.2097, 0.1569]}, "method": {"name": "HSE06 supercell at one k-point, with the atoms held where r²SCAN left them after a search in PBEsol, and corrected for its size", "program": "VASP 6.6.1, with our DFT code for the band gap and the permittivities, and pydefect 0.10.1 for the correction", "known_error": "Seven anion vacancies' levels were 0.5 eV from measured ones on average."}, "notes": ["The remaining notes are on the crystal's structure and ground state.", "The gap in r²SCAN is typically 20 to 30% too narrow, by our tests."], "caution": "Some of these results are doubtful; see the notes after them.", "structure": {"cell": {"a": 6.801, "b": 10.436, "c": 6.055}, "sites": [["Zn", "4c", 0, 0.0597, 0.25], ["Se", "8d", 0.1319, 0.3453, 0.0296], ["O", "4c", 0, 0.4309, 0.25], ["O", "8d", 0.1579, 0.0668, 0.5448], ["O", "8d", 0.1951, 0.2097, 0.1569]], "relaxed_in": "r²SCAN", "starting_structure": "a calculated one from the Materials Project"}, "values": {"host_band_gap_eV": 4.41, "stable_charges": [2, 1, 0], "further_charges_may_be_stable": true, "transition_levels": [{"charges": "+2/+1", "above_valence_band_eV": 1.52, "below_conduction_band_eV": 2.88}, {"charges": "+1/0", "above_valence_band_eV": 1.7, "below_conduction_band_eV": 2.7}]}, "ground_state": {"method": "r²SCAN", "program": "our DFT code", "energy_above_hull_meV_per_atom": 0, "magnetic_order": "none"}, "notes_on_the_results": {"notes": ["Charges from +2 to 0 were calculated, in a supercell of 128 atoms whose images lie 12.5 Å apart. There, at one mean-value k-point, away from Γ, VASP relaxed seven defect structures with PBEsol, and then, with r²SCAN, the best at each charge that the defect held. A relaxation stops, often at its first step in the second functional, once it is predicted to gain under 4 meV more in the first or 8 meV in the second, and that gain is counted. One that runs out of steps may have up to 50 meV left. The size correction (after Kumagai and Oba) uses a static permittivity of 9.5 to 15.0 by axis. Of three sites it is on the one that is lowest at a charge of +2, by 0.22 and 0.63 eV in PBEsol. Its other charges were started only there, and on another site its levels may differ.", "VASP then ran HSE06 on three of the defect's structures and on the perfect cell, with the atoms held. Those are the states that were stable in r²SCAN or might become so, and the hybrid hasn't tested any other charge. The valence-band top is the perfect cell's highest level, moved by r²SCAN's step from its k-point to the true top, and the gap of 4.4 eV is HSE06's by our DFT code.", "As the Fermi level rises through the gap, the defect's charge goes from +2 to +1, then 0. (+2/+1) lies 1.52 eV above the valence-band top and 2.88 eV below the conduction-band bottom. (+1/0) lies 1.70 eV above the valence-band top and 2.70 eV below the conduction-band bottom. No negative state was found to be stable in the gap.", "Counting from the valence-band top, the study from r²SCAN's energies, in the same gap, has (+2/+1) at 1.43 eV; (+1/0) at 1.73 eV.", "At a charge of +2, its nearest Se (at first 1.67 Å away) moves about 0.6 Å outwards. At a charge of +1, with one unpaired electron and 82% of the atoms' spin on one Se and one O, its nearest Se (at first 1.67 Å away) moves about 0.05 Å outwards. At a charge of 0, its nearest Se (at first 1.67 Å away) moves about 0.1 Å inwards.", "At a charge of +2, HSE06 leaves a force of 0.9 eV/Å, net of any in the perfect cell, on an atom, so that state might gain up to some tenths of an eV by relaxing.", "No run was made at a negative charge, since the search stops where PBEsol shows no level of the defect's own for more electrons, so such a state isn't ruled out.", "The charge +1 is stable by only 0.09 eV, which is within this method's error, so it may not be stable at all. HSE06 often makes so wide a gap too narrow, by a few tenths of an eV or, in the widest, by over 2 eV, so levels may lie further from one edge or both than is given, and one just inside the true gap may be missed."]}, "run_times": {"this_property": ["Our DFT code, r²SCAN single point (32 atoms, 24 k-points): 18 s on 4 vCPUs (AMD EPYC).", "Our DFT code, HSE06 single point with band energies (32 atoms, 18 k-points, bands at 1 k-point): 2.3 min on 16 vCPUs (AMD EPYC).", "Our DFT code, r²SCAN single point with band energies (32 atoms, 75 k-points, bands at 4 k-points): 12 s on 16 vCPUs (AMD EPYC).", "Our DFT code, r²SCAN DFPT Γ-point phonons, permittivity and Born charges with their ground state (32 atoms, 24 k-points, further k-points of its own for the field's response): 1.7 min on 16 vCPUs (AMD EPYC).", "pydefect, finite-size charge corrections, 10 runs: 2 to 3 s each on 4 vCPUs (AMD EPYC), summing to 24 s.", "Its runs, timed or not, include those on the perfect crystal, and the semilocal search for the defect's structures."]}}